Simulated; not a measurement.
{"formula": "Ni5O4(AsO4)2", "space_group": "C2/m", "property": "relaxed structure and formation energy", "method": {"name": "r²SCAN", "program": "dft", "known_error": "On oxides and halides in our tests, it missed measured formation enthalpies by 0.07 eV per atom and volumes by 1% on average. Its competing phases and elements may have used any of our builds. Put on one zero, their energies agreed within 0.13 meV per atom in nine of ten, but about one magnetic run in fifty ended in another state."}, "notes": ["A learned potential took the relaxation's first steps, and DFT finished it. No distortion of lower symmetry was looked for, except any that an order of spins or orbitals brings, so the crystal may be unstable against one.", "The hull is built from a list of measured and predicted phases of these elements, in the same method. Most of those were relaxed by a learned potential and then loosely by DFT, which in a few left the potential's cell as it was.", "In our tests the cohesive energies of 22 transition metals missed by 0.4 eV per atom on average, and a compound carries its elements' errors in proportion.", "A label such as Ni1 counts that element's sites, in the structure's order.", "Our list of phases has no other structure of this formula, so none was compared.", "Without a U, r²SCAN can turn an insulating oxide or halide with moments into a metal.", "r²SCAN can give a metal moments that are too large, or that the real one lacks, and can choose the wrong order."], "caution": "Some of these results are doubtful; see the notes after them.", "values": {"formation_energy_eV_per_atom": -1.145, "energy_above_hull_meV_per_atom": 39, "cohesive_energy_eV_per_atom": 4.47, "band_gap_eV": 0.0, "states_at_fermi_level_per_eV_per_atom": 0.24, "unenhanced_sommerfeld_coefficient_mJ_per_K2_per_mol_of_atoms": 0.57, "density_g_per_cm3": 5.27, "volume_Å3_per_atom": 10.53, "magnetic_order": "ferrimagnetic", "kind_of_order_is_decided_in_this_method": false, "net_moment_μB_per_formula_unit": 0.0, "dimensions_of_bonding": 3, "is_polar": false, "nearest_neighbours_Å": {"As–O": 1.69, "Ni–O": 1.84}, "neighbours": {"Ni1": "6 O (4 at 1.87 and 2 at 2.16 Å) [NiO₆ octahedron, uneven bonds, angles 79 to 101°]", "Ni2 and Ni3": "6 O at 1.84 to 2.14 Å [NiO₆ octahedron, uneven bonds, angles 81 to 98°]", "As": "4 O (2 at 1.69, 1 at 1.72 and 1 at 1.73 Å) [AsO₄ tetrahedron]", "O1": "1 As at 1.72 Å and 3 Ni (2 at 2.07 and 1 at 2.16 Å)", "O2 and O4": "1 As at 1.69 to 1.73 Å and 2 Ni at 1.97 to 2.14 Å", "O3": "3 Ni (1 at 1.84 and 2 at 1.87 Å)"}, "shortest_distances_of_other_pairs_Å": {"Ni–Ni": 2.83}, "lowest_mixture_of_other_formulas": [{"formula": "Ni3(AsO4)2", "space_group": "Cmce", "share_of_atoms": 0.684, "formation_energy_eV_per_atom": -1.318, "structure_is_from": "the Materials Project"}, {"formula": "Ni2O3", "space_group": "R-3c", "share_of_atoms": 0.263, "formation_energy_eV_per_atom": -1.069, "structure_is_by_analogy": true}, {"formula": "O2", "space_group": "C2/m", "share_of_atoms": 0.053, "formation_energy_eV_per_atom": -0.028, "structure_is_from": "the Materials Project"}], "energy_above_that_mixture_meV_per_atom": 39}, "structure": {"cell": {"a": 9.369, "b": 8.535, "c": 5.036, "beta": 96.3}, "sites": [["Ni", "2a", 0, 0, 0], ["Ni", "4g", 0, 0.3319, 0], ["Ni", "4h", 0, 0.1762, 0.5], ["As", "4i", 0.3156, 0, 0.4465], ["O", "4i", 0.131, 0, 0.3806], ["O", "4i", 0.385, 0, 0.1422], ["O", "8j", 0.0906, 0.1687, 0.8506], ["O", "8j", 0.1305, 0.3388, 0.3752]], "relaxed_in": "r²SCAN", "before_relaxation": {"source": "a calculated one from the Materials Project", "space_group": "C2/m", "cell": {"a": 9.408, "b": 8.86, "c": 5.119, "beta": 96.79}, "sites": [["Ni", "2a", 0, 0, 0], ["Ni", "4g", 0, 0.3377, 0], ["Ni", "4h", 0, 0.1771, 0.5], ["As", "4i", 0.3161, 0, 0.4467], ["O", "4i", 0.1278, 0, 0.39], ["O", "4i", 0.3767, 0, 0.1369], ["O", "8j", 0.0902, 0.1674, 0.8588], ["O", "8j", 0.1303, 0.341, 0.3765]]}}, "notes_on_the_results": {"notes": ["The states at the Fermi level are averaged over about 0.1 eV. Its bands overlap so little that this average may be what gives it most of them, so they and the Sommerfeld coefficient are only rough.", "Another order lies about as low in the rougher runs, and the net moment is small, so the kind of order isn't decided.", "Through its 6 O, Ni1 shares edges with 6 Ni, and corners with 2 As. Through its 6 O, Ni2 shares edges with 4 Ni, and corners with 4 As. Through its 6 O, Ni3 shares edges with 5 Ni, and corners with 4 As. Through its 4 O, As shares corners with 9 Ni.", "The formation energy is relative to ferromagnetic fcc Ni, black As (not its usual form) and O₂ molecules.", "The relaxed crystal is itself among the listed phases, one from the Materials Project, and the Materials Project or the COD lists a sample in its space group.", "It has no gap, as the valence and conduction bands overlap, by at least 0.13 eV."]}, "run_times": {"relaxation_and_ground_state": ["r²SCAN single point, 17 runs: from 14 s (19 atoms, 48 k-points, spin-polarised) to 3.0 min (38 atoms, 72 k-points, spin-polarised, light settings) on 4 vCPUs, summing to 15 min.", "r²SCAN single point, 2 runs (spin-polarised): 3 s (38 atoms, 72 k-points, light settings) and 4 s (19 atoms, 448 k-points) on one H100 GPU.", "r²SCAN single point, 20 runs (spin-polarised): from 11 s (19 atoms, 144 k-points, light settings) to 2.1 min (38 atoms, 224 k-points) on 16 vCPUs, summing to 9.7 min.", "r²SCAN relaxation, 2 runs (spin-polarised): 48 s (19 atoms, 196 k-points, 12 steps) and 76 s (38 atoms, 96 k-points, 5 steps) on 16 vCPUs.", "r²SCAN relaxation (19 atoms, 196 k-points, spin-polarised, 5 steps): 4 s on one H100 GPU.", "r²SCAN single point with band energies (19 atoms, 448 k-points, bands at 320 k-points, spin-polarised): 44 s on 16 vCPUs (AMD EPYC).", "r²SCAN single point with band energies, 2 runs (19 atoms, 448 k-points, spin-polarised): 61 s (bands at 23 k-points) and 65 s (bands at 33 k-points) on 4 vCPUs (Intel Xeon 6975P-C).", "r²SCAN single point with band energies (19 atoms, 448 k-points, bands at 15 k-points, spin-polarised): 4 s on one H100 GPU.", "Together these used 4.5 vCPU-hours and 14 s of an H100."]}}